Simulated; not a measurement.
{"formula": "Sr2RuN3", "space_group": "C2/c", "property": "relaxed structure and formation energy", "method": {"name": "r²SCAN", "program": "dft", "known_error": "On compounds other than oxides and halides in our tests, it missed measured formation enthalpies by 0.06 eV per atom and volumes by 1.6% on average. Its competing phases and elements may have used any of our builds. Put on one zero, their energies agreed within 0.13 meV per atom in nine of ten, but about one magnetic run in fifty ended in another state."}, "notes": ["The hull is built from a list of measured and predicted phases of these elements, in the same method. Most of those were relaxed by a learned potential and then loosely by DFT, which in a few left the potential's cell as it was.", "In our tests the cohesive energies of 22 transition metals missed by 0.4 eV per atom on average, and a compound carries its elements' errors in proportion.", "The states at the Fermi level are averaged over about 0.1 eV.", "A label such as Sr1 counts that element's sites, in the structure's order.", "The formation energy is relative to fcc Sr (ferromagnetic in r²SCAN, unlike the real metal; the moments lower that metal by about 8 meV per Sr atom), hcp Ru and N₂ molecules.", "Our list of phases has no other structure of this formula, so none was compared."], "values": {"formation_energy_eV_per_atom": -0.552, "energy_above_hull_meV_per_atom": 56, "cohesive_energy_eV_per_atom": 4.59, "band_gap_eV": 0.0, "states_at_fermi_level_per_eV_per_atom": 0.5, "unenhanced_sommerfeld_coefficient_mJ_per_K2_per_mol_of_atoms": 1.17, "density_g_per_cm3": 5.52, "volume_Å3_per_atom": 15.97, "magnetic_order": "none", "dimensions_of_bonding": 3, "is_polar": false, "nearest_neighbours_Å": {"Ru–N": 1.84, "Sr–N": 2.58}, "neighbours": {"Sr1": "7 N at 2.58 to 2.93 Å", "Sr2": "7 N at 2.64 to 2.83 Å", "Ru": "4 N at 1.84 to 1.97 Å and 1 Ru at 3.15 Å [RuN₄ tetrahedron, angles 94 to 130°]", "N1": "2 Ru at 1.87 Å (179° apart) and 4 Sr (2 at 2.76 and 2 at 2.82 Å)", "N2": "2 Ru at 1.97 Å (106° apart) and 4 Sr (2 at 2.72 and 2 at 2.79 Å)", "N3 and N4": "1 Ru at 1.84 to 1.89 Å and 5 Sr at 2.58 to 2.93 Å"}, "shortest_distances_of_other_pairs_Å": {"Sr–Ru": 3.2, "Sr–Sr": 3.48}, "lowest_mixture_of_other_formulas": [{"formula": "Sr5Ru2N7", "space_group": "P-1", "share_of_atoms": 0.778, "formation_energy_eV_per_atom": -0.642, "structure_is_by_analogy": true}, {"formula": "SrN2", "space_group": "I4/mmm", "share_of_atoms": 0.167, "formation_energy_eV_per_atom": -0.654, "structure_is_from": "the Materials Project"}, {"formula": "Ru", "share_of_atoms": 0.056}], "energy_above_that_mixture_meV_per_atom": 56}, "structure": {"cell": {"a": 5.525, "b": 11.149, "c": 12.483, "beta": 94.31}, "sites": [["Sr", "8f", 0.2207, 0.2018, 0.3571], ["Sr", "8f", 0.238, 0.1072, 0.9258], ["Ru", "8f", 0.2303, 0.4965, 0.8322], ["N", "4e", 0, 0.0022, 0.25], ["N", "4e", 0, 0.3972, 0.25], ["N", "8f", 0.1982, 0.3376, 0.8685], ["N", "8f", 0.2501, 0.0948, 0.5439]], "relaxed_in": "r²SCAN", "before_relaxation": {"source": "a calculated one from the Materials Project", "space_group": "C2/c", "cell": {"a": 5.558, "b": 11.263, "c": 12.546, "beta": 94.26}, "sites": [["Sr", "8f", 0.2211, 0.202, 0.3568], ["Sr", "8f", 0.237, 0.1072, 0.9258], ["Ru", "8f", 0.2268, 0.4965, 0.8313], ["N", "4e", 0, 0.0014, 0.25], ["N", "4e", 0, 0.3927, 0.25], ["N", "8f", 0.198, 0.336, 0.8685], ["N", "8f", 0.2494, 0.0944, 0.5442]]}}, "notes_on_the_results": {"notes": ["DFT reaches this structure both by itself and after a learned potential has taken the relaxation's first steps. No distortion of lower symmetry was looked for, except any that an order of spins or orbitals brings, so the crystal may be unstable against one.", "Through its 7 N, Sr1 shares faces with 2 Sr, edges with 7 Sr and 3 Ru, and corners with 5 Sr and 3 Ru. Through its 7 N, Sr2 shares a face with 1 Sr, edges with 8 Sr and 4 Ru, and corners with 7 Sr and 1 Ru. Through its 4 N, Ru shares edges with 7 Sr, and corners with 4 Sr and 2 Ru (Ru–N–Ru 106 to 179°).", "Weak moments appear on a coarse mesh of k-points, but not on the finest."]}, "run_times": {"relaxation_and_ground_state": ["The learned potential PET-MAD, first guess at the structure, which DFT may not use (24 atoms): 15 s on 4 vCPUs (AMD EPYC).", "r²SCAN single point, 2 runs (24 atoms, 24 k-points, spin-polarised): 35 to 36 s each on 4 vCPUs (Intel Xeon).", "r²SCAN single point, 11 runs: from 7 s (24 atoms, 96 k-points, light settings) to 76 s (24 atoms, 240 k-points, spin-polarised) on 16 vCPUs (AMD EPYC), summing to 5.5 min.", "r²SCAN relaxation, 2 runs (24 atoms, spin-polarised): 20 s (40 k-points, 6 steps) and 3.0 min (120 k-points, 13 steps) on 16 vCPUs (AMD EPYC).", "r²SCAN single point with band energies (24 atoms, 147 k-points, bands at 187 k-points): 29 s on 16 vCPUs (AMD EPYC).", "Together these used 2.6 vCPU-hours."]}}